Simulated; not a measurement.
{"formula": "Na3Sc2USe6", "space_group": "C2/m", "property": "Bader charges", "method": {"name": "r²SCAN, with Bader's analysis of the density", "program": "our DFT code", "known_error": "In our tests on over 100 crystals, our DFT code's and VASP's mean charges of an element differed by 0.01 e in the median, and by about 0.3 e at most, in perchlorates, where our DFT code's match a calculation with all the electrons."}, "notes": ["A Bader charge is not an oxidation state: in a salt it's usually smaller, and in an alloy it also counts how the atoms share the space.", "Our own script averages the atoms' charges, and gives any maximum of the density on a bond between two like atoms of a non-metal or metalloid to those atoms.", "The values leave out spin–orbit coupling.", "The remaining notes are on the crystal's structure and ground state.", "A partly filled 5f shell has several states in r²SCAN, and a calculation can end in one that is up to 0.1 eV per atom above the lowest, with another gap and another ranking of the magnetic orders.", "The ground state's moments on uranium are the spins alone, without the orbital moments that spin–orbit coupling brings. The real moments on uranium, and their order, may be quite different, or they may vanish.", "r²SCAN puts the filled 5f levels of uranium too high and the empty ones too low, so the real gap may be much wider than r²SCAN's.", "With spin–orbit coupling a gap in r²SCAN is usually too narrow, so it needn't be nearer the real one than the gap without.", "r²SCAN can choose the wrong magnetic order, or give one to a crystal that really has none."], "structure": {"cell": {"a": 6.998, "b": 12.131, "c": 7.301, "beta": 108.75}, "sites": [["Na", "2a", 0, 0, 0], ["Na", "4g", 0, 0.3365, 0], ["Sc", "4h", 0, 0.1673, 0.5], ["U", "2d", 0, 0.5, 0.5], ["Se", "4i", 0.2237, 0, 0.7256], ["Se", "8j", 0.2513, 0.3241, 0.725]], "relaxed_in": "r²SCAN", "starting_structure": "a calculated one from the Alexandria database"}, "values": {"mean_charges_e": {"Na": 0.86, "Sc": 1.81, "U": 1.85, "Se": -1.34}, "mean_basin_volumes_Å3": {"Na": 9.6, "Sc": 11.1, "U": 21.8, "Se": 36.8}}, "ground_state": {"method": "r²SCAN", "program": "our DFT code", "energy_above_hull_meV_per_atom": 13, "magnetic_order": "ferromagnetic"}, "run_times": {"this_property": ["Our DFT code, r²SCAN single point with Bader charges (12 atoms, 180 k-points, spin-polarised): 5.7 min on 16 vCPUs (Intel Xeon)."]}}